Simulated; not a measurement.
{"series": "The ions of ZnEt₂₋ₙ(SiH3)ₙ, in the gas", "what_changes": "the number of Et ligands that SiH3 replaces, n", "about": "These values are gathered from the members' own records, and the series may have further members that aren't given here. A pair of members is compared in the methods that have both. The methods disagree on it if two put it in opposite orders, each by more than any stated margin, and it's otherwise too close to tell if one is within that margin. Signs are counted likewise. A percentage is null where the mean size is within the margin. Agreement between methods doesn't show that they're right.", "quantities": [{"quantity": "the vertical ionisation energy, in eV", "methods_and_checks": ["Single points in PySCF, in a triple-zeta basis with diffuse functions (quadruple zeta for CCSD(T)), on ωB97X-D3(BJ) structures, with a shared spin–orbit shift and, unless the value is vertical, zero-point energy. A member may never have been made. The check that follows covers only the members that are marked as within it. On 58 measured vertical ionisation energies of main-group molecules (all closed-shell, and mostly halides, hydrides and organics), ωB97M-V is off by a mean of 0.14 eV (1.3%), which passes the limit of 3% that was set beforehand, as do its trends."], "members": [{"member": "ZnEt2", "note": "It's within the check.", "ωB97M-V": 8.7, "PBE0-D3(BJ)": 8.4, "r²SCAN-D4": 8.28, "B2GP-PLYP-D3(BJ)": 8.59, "CCSD(T)": 8.71}, {"member": "Zn(SiH3)2", "ωB97M-V": 8.86, "PBE0-D3(BJ)": 8.69, "r²SCAN-D4": 8.66, "B2GP-PLYP-D3(BJ)": 8.73, "CCSD(T)": 8.85}], "agreement": {"margin": 0.05, "all methods": {"on_each_member's_sign": {"agree": 2, "disagree": 0}, "on_each_pair's_order": {"agree": 1, "disagree": 0}}, "PBE0-D3(BJ) against ωB97M-V": {"on_each_member's_sign": {"agree": 2, "disagree": 0}, "on_each_pair's_order": {"agree": 1, "disagree": 0}, "mean_difference": -0.235, "mean_absolute_difference_as_percent_of_the_mean_size": 2.7, "mean_absolute_difference_in_changes_between_members_as_percent_of_their_mean_size": 81.2}, "r²SCAN-D4 against ωB97M-V": {"on_each_member's_sign": {"agree": 2, "disagree": 0}, "on_each_pair's_order": {"agree": 1, "disagree": 0}, "mean_difference": -0.31, "mean_absolute_difference_as_percent_of_the_mean_size": 3.5, "mean_absolute_difference_in_changes_between_members_as_percent_of_their_mean_size": 137.5}, "B2GP-PLYP-D3(BJ) against ωB97M-V": {"on_each_member's_sign": {"agree": 2, "disagree": 0}, "on_each_pair's_order": {"agree": 1, "disagree": 0}, "mean_difference": -0.12, "mean_absolute_difference_as_percent_of_the_mean_size": 1.4, "mean_absolute_difference_in_changes_between_members_as_percent_of_their_mean_size": 12.5}, "CCSD(T) against ωB97M-V": {"on_each_member's_sign": {"agree": 2, "disagree": 0}, "on_each_pair's_order": {"agree": 1, "disagree": 0}, "mean_difference": 0.0, "mean_absolute_difference_as_percent_of_the_mean_size": 0.1, "mean_absolute_difference_in_changes_between_members_as_percent_of_their_mean_size": 12.5}}}, {"quantity": "the adiabatic ionisation energy, in eV", "methods_and_checks": ["Single points in PySCF, in a triple-zeta basis with diffuse functions (quadruple zeta for CCSD(T)), on ωB97X-D3(BJ) structures, with a shared spin–orbit shift and, unless the value is vertical, zero-point energy. A member may never have been made. Each ion has the lowest form that any start reached. Other isomers weren't searched for, and may lie lower. The check that follows covers only the members that are marked as within it. On 34 measured adiabatic ionisation energies of main-group molecules (mostly small hydrides, halides and alkyls, and none of Ga, In, Sn or Zn), ωB97M-V is off by a mean of 0.16 eV (1.6%), which passes the limit of 3% that was set beforehand, as do its trends."], "members": [{"member": "ZnEt2", "ωB97M-V": 8.19, "PBE0-D3(BJ)": 7.91, "r²SCAN-D4": 7.81, "B2GP-PLYP-D3(BJ)": 8.09, "CCSD(T)": 8.22}, {"member": "Zn(SiH3)2", "ωB97M-V": 8.32, "PBE0-D3(BJ)": 8.17, "r²SCAN-D4": 8.18, "B2GP-PLYP-D3(BJ)": 8.17, "CCSD(T)": 8.31}], "agreement": {"margin": 0.05, "all methods": {"on_each_member's_sign": {"agree": 2, "disagree": 0}, "on_each_pair's_order": {"agree": 1, "disagree": 0}}, "PBE0-D3(BJ) against ωB97M-V": {"on_each_member's_sign": {"agree": 2, "disagree": 0}, "on_each_pair's_order": {"agree": 1, "disagree": 0}, "mean_difference": -0.215, "mean_absolute_difference_as_percent_of_the_mean_size": 2.6, "mean_absolute_difference_in_changes_between_members_as_percent_of_their_mean_size": 100.0}, "r²SCAN-D4 against ωB97M-V": {"on_each_member's_sign": {"agree": 2, "disagree": 0}, "on_each_pair's_order": {"agree": 1, "disagree": 0}, "mean_difference": -0.26, "mean_absolute_difference_as_percent_of_the_mean_size": 3.1, "mean_absolute_difference_in_changes_between_members_as_percent_of_their_mean_size": 184.6}, "B2GP-PLYP-D3(BJ) against ωB97M-V": {"on_each_member's_sign": {"agree": 2, "disagree": 0}, "on_each_pair's_order": {"agree": 1, "disagree": 0}, "mean_difference": -0.125, "mean_absolute_difference_as_percent_of_the_mean_size": 1.5, "mean_absolute_difference_in_changes_between_members_as_percent_of_their_mean_size": 38.5}, "CCSD(T) against ωB97M-V": {"on_each_member's_sign": {"agree": 2, "disagree": 0}, "on_each_pair's_order": {"agree": 1, "disagree": 0}, "mean_difference": 0.01, "mean_absolute_difference_as_percent_of_the_mean_size": 0.2, "mean_absolute_difference_in_changes_between_members_as_percent_of_their_mean_size": 30.8}}}, {"quantity": "the peak of the total cross section for ionisation by electrons, in Å²", "methods_and_checks": ["The binary-encounter-Bethe (BEB) model, on PySCF's Hartree–Fock orbitals with its threshold moved to DFT's ionisation energy, or on G₀W₀'s levels from ωB97X-D3(BJ). Both have core potentials beyond Ne. On 13 measured peak cross sections of main-group molecules (etchants, CO2 and halides of Si, Ga, Ge and Sn), BEB on Hartree–Fock's levels is off by a mean of 1.54 Å² (20.6%), and it misses the limits that were set beforehand (20% in values, 50% in their differences, and 85% of those with the right sign). On those 13, BEB on G₀W₀'s levels is off by 22.7%, and misses the limits too. On 7 more (alcohols, oxides of nitrogen and C2H2), which are too few to judge, the two are off by 12.5% and 20.6%, or 16.1% and 19.5% with a rough value for SiMe4."], "members": [{"member": "ZnEt2", "BEB on Hartree–Fock's levels": 14.4, "BEB on G₀W₀'s levels": 15.6}, {"member": "Zn(SiH3)2", "BEB on Hartree–Fock's levels": 12.1, "BEB on G₀W₀'s levels": 12.8}], "agreement": {"BEB on G₀W₀'s levels against BEB on Hartree–Fock's levels": {"on_each_member's_sign": {"agree": 2, "disagree": 0}, "on_each_pair's_order": {"agree": 1, "disagree": 0}, "mean_difference": 0.95, "mean_absolute_difference_as_percent_of_the_mean_size": 7.2, "mean_absolute_difference_in_changes_between_members_as_percent_of_their_mean_size": 21.7}}}, {"quantity": "the mean static electronic polarisability, in Å³", "methods_and_checks": ["ωB97M-V without its VV10 term, in PySCF, with all electrons in x2c-TZVPPall and diffuse functions. The polarisability is the electronic part alone, from the dipole in small static fields. The check that follows covers only the members that are marked as within it. On 16 measured polarisabilities (of hydrides, halides, three metallocenes and OsO4), ωB97M-V is off by a mean of 0.31 Å³ (3.6%), which passes the limit of 6% that was set beforehand, as do its trends."], "members": [{"member": "ZnEt2", "ωB97M-V": 11.6}, {"member": "Zn(SiH3)2", "ωB97M-V": 14.2}]}]}